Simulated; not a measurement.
{"formula": "NaPrO2", "space_group": "I4_1/amd", "property": "dielectric response", "method": {"name": "r²SCAN perturbation theory, at 0 K", "program": "our DFT code", "known_error": "In our tests against measurements, in r²SCAN, electronic permittivities of main-group and closed-shell compounds were typically 4% too high (65 crystals), and static ones under 20 were 4% off (85, mostly measured at room temperature); in oxides with 4f in the core, three electronic ones were within 7% and four static ones under 30 were 1 to 22% off."}, "notes": ["The indices and the reflectance, at normal incidence, hold well below the gap and above the vibrations, and the polarisability is by Clausius and Mossotti's relation. A single permittivity is a mean over directions, and the single index and the reflectance follow from the mean electronic permittivity. The principal indices are listed lowest first, and the birefringence is their spread.", "Tensors have x along a and y in the plane of a and b, and a Born tensor is that of the atom at its site's listed position, with a row for each direction of the field.", "The listed frequencies are harmonic, at Γ and transverse, with each degenerate set given once. Stability away from Γ wasn't calculated.", "The remaining notes are on the crystal's structure and ground state.", "Pr is calculated as trivalent, with its 4f electrons held in the core, so their moment and levels are left out. Its PAW file is pslibrary's, regenerated with an added f projector that was set by agreement with VASP.", "Pr's filled 4f level can really lie above the anions' bands, and narrow the gap greatly.", "The gap in r²SCAN is usually too narrow, unless a real 4f level lies inside it."], "caution": "The crystal's structure or ground state is in some doubt; see the notes after the results.", "structure": {"origin_choice": 2, "cell": {"a": 4.784, "c": 11.135}, "sites": [["Na", "4a", 0, 0.75, 0.125], ["Pr", "4b", 0, 0.25, 0.375], ["O", "8e", 0, 0.25, 0.156]], "relaxed_in": "r²SCAN", "starting_structure": "a calculated one from the Materials Project"}, "values": {"static_permittivity": 18.1, "electronic_permittivity": 3.68, "ionic_permittivity": 14.4, "refractive_index": 1.92, "principal_refractive_indices": [1.913, 1.913, 1.927], "birefringence": 0.014, "reflectance_below_the_gap": 0.099, "electronic_polarisability_Å3_per_formula_unit": 7.17, "static_permittivity_tensor": [[13.7, 0, 0], [0, 13.7, 0], [0, 0, 26.8]], "electronic_permittivity_tensor": [[3.66, 0, 0], [0, 3.66, 0], [0, 0, 3.71]], "born_charges_e": [{"site": "Na", "mean": 1.05, "tensor": [[1.04, 0, 0], [0, 1.04, 0], [0, 0, 1.07]]}, {"site": "Pr", "mean": 3.89, "tensor": [[3.95, 0, 0], [0, 3.95, 0], [0, 0, 3.77]]}, {"site": "O", "mean": -2.47, "tensor": [[-3.58, 0, 0], [0, -1.41, 0], [0, 0, -2.42]]}], "infrared_active_frequencies_cm-1": [80, 217, 260, 261, 343], "permittivity_that_each_adds": [4.78, 0.5, 2.93, 3.89, 2.28], "other_optical_frequencies_cm-1": [86, 114, 194, 204, 250, 362, 369, 385, 386], "highest_polar_longitudinal_frequency_cm-1": 568}, "ground_state": {"method": "r²SCAN", "program": "our DFT code", "energy_above_hull_meV_per_atom": 0, "magnetic_order_without_4f_moments": "none"}, "repeats": [{"of": "the dielectric response", "report": ["VASP calculated the response to a field from finite fields, and the vibrations at Γ from displacements in r²SCAN, for the crystal as our DFT code relaxed it.", "Electronic permittivity ε∞, with the ions held: 3.63 in the plane of a and b and 3.70 along c, with a mean of 3.65. Well below the gap and above the vibrations, the mean gives a refractive index of 1.911, and the birefringence is 0.018, with the higher index for a field along c.", "Born charges in e, as means over directions: Na +1.04, Pr +3.89, O −2.46 (principal values −3.57, −2.42 and −1.40).", "Static permittivity, with the ions free and the cell held: 13.9 in the plane of a and b and 28.7 along c, with a mean of 18.8. Of the 15.2 that the ions add to the mean, 5.31 comes from the vibration at 77 cm⁻¹ (kinetic energy 87% Na), 4.07 from that at 264 cm⁻¹ (70% O and 27% Na) and 3.02 from that at 255 cm⁻¹ (77% O and 22% Pr). The polar vibrations' mean frequency, weighted by what each adds and taken over inverse squares, is 121 cm⁻¹.", "Optical vibrations at Γ, without the longitudinal shift, in cm⁻¹: 77*, 84, 114 (×2), 191, 205 (×2), 218* (×2), 254 (×2), 255*, 264* (×2), 337* (×2), 358, 367, 379 (×2), 382. Those marked * are infrared-active. The lowest one's kinetic energy is 87% Na, and the highest one's 100% O. With the field that a long polar wave brings, the highest frequency in any direction is 565 cm⁻¹, and that vibration's kinetic energy is 87% O.", "VASP's response to a field is on a fixed k-mesh, and unlike our DFT code's has no test of its own error. We set its finite fields up to 2.5 times as strong as those from which VASP warns of tunnelling.", "The f projector that our DFT code uses for Pr was set by agreement with VASP, so the two codes aren't wholly independent here."]}], "notes_on_the_results": {"notes": ["Of the 14.4 that the ions add to the mean permittivity, 4.78 comes from the vibration at 80 cm⁻¹ (kinetic energy 87% Na), 3.89 from that at 261 cm⁻¹ (72% O and 25% Na) and 2.93 from that at 260 cm⁻¹ (77% O and 21% Pr). The polar vibrations' mean frequency, weighted by what each adds and taken over inverse squares, is 127 cm⁻¹.", "The lowest optical vibration's kinetic energy is 87% Na, and the highest one's 99% O.", "The structure's symmetry forbids piezoelectricity.", "The remaining notes are on the crystal's structure and ground state.", "Learned potentials relaxed some other structures of this formula and put them higher, and DFT didn't calculate them, so one may still be lower."]}, "run_times": {"this_property": ["Our DFT code, r²SCAN DFPT Γ-point phonons, permittivity and Born charges with their ground state (8 atoms, 75 k-points, 144-point k-mesh for the field's response in a reduced basis, 384-point k-mesh for the sum of the electric susceptibility): 3.3 min on 4 vCPUs (AMD EPYC)."]}}